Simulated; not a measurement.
{"formula": "Ca2NpPuP4", "space_group": "P2/m", "property": "magnetic ground state among collinear orders", "method": {"name": "r²SCAN", "program": "dft", "known_error": "On compounds of Ce, Yb and the actinides in our tests, it told rightly whether a magnet has a net moment or is an antiferromagnet in 29 of 41, and gave moments to 30 of 43 that have no magnetic order."}, "notes": ["The moments are spins alone, and a site's is that within a sphere whose radius is about 0.4 of its atom's shortest bond.", "A label such as P1 counts that element's sites, in the structure's order.", "The values with spin–orbit coupling rest on a further run, with no atom moved and the spins started along c. All the others leave it out. A small change in an actinide's spin doesn't show that the coupling matters little.", "A partly filled 5f shell has several states in r²SCAN, and a calculation can end in one that is up to 0.1 eV per atom above the lowest, with another gap and another ranking of the magnetic orders. In our tests, r²SCAN's volumes for metals with moments on uranium, plutonium or americium ran from 6% too small to 15% too large.", "The moments on neptunium and plutonium are the spins alone, without the orbital moment, which opposes the spin and is usually as large or larger. The real moments on neptunium and plutonium, and their order, may be quite different, and in many such metals they vanish. With five 5f electrons plutonium's real moment is about 1 μB at most, and with six it is zero, so a larger spin here doesn't mean a larger real moment.", "DFT can miss strong correlation in the 5f bands of neptunium and plutonium, so the real states at the Fermi level may be quite different.", "The ground state's two gaps alone don't show whether spin–orbit coupling has inverted the bands.", "r²SCAN can give a metal moments that are too large, or that the real one lacks, and can choose the wrong order."], "caution": "Some of these results are doubtful; see the notes after them.", "structure": {"cell": {"a": 7.074, "b": 4.078, "c": 7.051, "beta": 109.33}, "sites": [["Ca", "1a", 0, 0, 0], ["Ca", "1f", 0, 0.5, 0.5], ["Np", "1e", 0.5, 0.5, 0], ["Pu", "1g", 0.5, 0, 0.5], ["P", "2m", 0.2701, 0, 0.7562], ["P", "2n", 0.2715, 0.5, 0.2563]], "relaxed_in": "r²SCAN", "starting_structure": "a calculated one from the Alexandria database"}, "values": {"magnetic_order": "antiferromagnetic", "kind_of_order_is_decided_in_this_method": true, "net_moment_μB_per_formula_unit": 0.0, "site_moments_μB": {"Np": [3.16, -3.16], "Pu": [4.26, -4.26], "P1": [0.17, -0.17], "P2": [0.18, -0.18]}, "with_spin_orbit": {"sizes_of_spin_moments_μB": {"Np": 2.84, "Pu": 4.02, "P": 0.12}}, "without_it_on_the_same_k_points": {"sizes_of_spin_moments_μB": {"Np": 3.17, "Pu": 4.26, "P": 0.17}}, "list_of_orders": [{"order": "parallel spins", "energy_meV_per_magnetic_atom": 0}, {"order": "the ground state's order (spins opposed in none of the Np–Pu pairs at 4.07 Å, none of the Np–Np pairs at 4.08 Å, none at 7.05 Å and all at 7.07 Å)", "energy_meV_per_magnetic_atom": 5.3}, {"order": "spins opposed in half of the Np–Pu pairs at 4.07 Å, none of the Np–Np pairs at 4.08 Å, all at 7.05 Å and none at 7.07 Å", "energy_meV_per_magnetic_atom": 12.1}, {"order": "Np opposed to Pu (spins opposed in all of the Np–Pu pairs at 4.07 Å, none of the Np–Np pairs at 4.08 Å, none at 7.05 Å and none at 7.07 Å)", "energy_meV_per_magnetic_atom": 45}]}, "ground_state": {"method": "r²SCAN", "program": "dft", "energy_above_hull_meV_per_atom": 9}, "notes_on_the_results": {"notes": ["By their coarse meshes of k-points, the list's energies can be several meV off.", "Spins are parallel out to 7.05 Å, and opposed in all of the Np–Np pairs at 7.07 Å and in all of the Pu–Pu pairs at 7.07 Å. The spins form alternating (100) layers, 6.7 Å apart.", "This is the lowest state found from 13 collinear starts. The list's distances and energies, per Np or Pu atom, are from rougher runs with fewer k-points, on the structure relaxed from parallel spins. With the two compared states relaxed and with the full k-points, this state lies 19.8 meV per Np or Pu atom below the state that parallel spins led to. The list leaves out further states, from +21 up."]}}